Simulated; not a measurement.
{"formula": "Y11In6Ge4", "space_group": "I4/mmm", "property": "surface energy and work function", "of": {"face": "(1 1 0)", "terminations": ["Y4In6Ge2, with Y4In at 2.05 Å beneath it as cut", "Y4In, with Y5Ge2 at 0.76 Å beneath it as cut"]}, "method": {"name": "r²SCAN on a slab", "program": "dft", "known_error": "In our r²SCAN tests, work functions were 0.2 eV too low on average and up to 0.7 (37 faces of 16 crystals), and five elements' mean surface energies within 21% of measurement; compounds' are untested."}, "notes": ["The surface stress is rough: in our test on one face of a metal, it went from 0.8 to 1.9 N/m with the mesh and the thickness.", "The cut breaks 15.1 Y–In (3.08 to 3.44 Å), 6.0 Y–Ge (2.82 to 3.40 Å), 6.0 Y–Y (3.73 to 3.75 Å) and 1.5 In–In (2.95 Å) bonds per nm², for the two new faces together.", "The slab's two sides differ, so its energy and stress are their means, and any pair of numbers is in the order of the terminations.", "The slab is bare and stoichiometric. A learned potential (PET-OMat) chose its cut and starting positions, from which r²SCAN relaxed it, with its middle held. A reconstruction may have been missed, and no other thickness was tried."], "structure": {"cell": {"a": 11.504, "c": 16.328}, "sites": [["Y", "4e", 0, 0, 0.3328], ["Y", "8h", 0.1689, 0.1689, 0], ["Y", "16n", 0, 0.2501, 0.1876], ["Y", "16n", 0, 0.3453, 0.3989], ["In", "8h", 0.3718, 0.3718, 0], ["In", "16m", 0.2063, 0.2063, 0.3294], ["Ge", "4d", 0, 0.5, 0.25], ["Ge", "4e", 0, 0, 0.1228], ["Ge", "8i", 0.3467, 0, 0]], "relaxed_in": "r²SCAN", "starting_structure": "a calculated one from the Materials Project", "slab": {"atoms": 84, "thickness_A": 16.3, "surface_cell": {"a": 11.52, "b": 11.52, "gamma": 90.2}}}, "values": {"mean_surface_energy_J_per_m2": 1.21, "work_function_eV": [3.87, 3.23], "mean_tensile_surface_stress_averaged_over_directions_N_per_m": 0.9, "outer_atoms_move_out_from_slab_middle_A": [{"Ge": -0.34, "In": {"least": 0.05, "greatest": 0.31}, "Y": {"least": -0.18, "greatest": 0.03}}, {"In": 0.08, "Y": -0.31}]}, "ground_state": {"method": "r²SCAN", "program": "dft", "energy_above_hull_meV_per_atom": 0, "magnetic_order": "none"}, "notes_on_the_results": {"notes": ["Another cut of this face gives 1.23 J/m².", "Another cut of this face gives 1.26 J/m², as the mean of its two sides."]}, "run_times": {"this_property": ["The learned potential PET-OMat, first guess at the structure, which DFT may not use (42 atoms): 12 s on 4 vCPUs (AMD EPYC).", "The learned potential PET-OMat, screening and relaxations of candidate slabs, 4 runs: from 76 s (at most 112 atoms, 1 face) to 8.5 min (at most 164 atoms, 7 faces) on 16 vCPUs (AMD EPYC), summing to 14 min.", "r²SCAN relaxation in a fixed cell, 8 runs (84 atoms, 16 k-points, cell with vacuum): from 2.3 min (5 steps) to 4.9 min (6 steps) on 16 vCPUs (AMD EPYC), summing to 27 min.", "r²SCAN single point, 11 runs: from 75 s (42 atoms, 200 k-points) to 3.7 min (84 atoms, 25 k-points, cell with vacuum) on 16 vCPUs (AMD EPYC), summing to 24 min.", "Together these used 17 vCPU-hours.", "These runs were for 8 cuts of its faces together."]}}